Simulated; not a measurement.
{"formula": "ZnAlAsS", "space_group": "R3m", "property": "Seebeck coefficient against doping and temperature", "of": {"carriers": "electrons"}, "method": {"name": "Boltzmann equation at a constant relaxation time, on HSE06's bands with spin–orbit coupling, as our own script fitted them to its levels and r²SCAN's", "program": "The DFT code and BoltzTraP2 26.3.1"}, "notes": ["BoltzTraP2 interpolated the bands from 154 k-points that symmetry leaves distinct, and misses further points near the edges by about 1 meV.", "Each mass is that of one parabolic band with as many electrons and the same conductivity or Seebeck coefficient.", "The values without an axis are for grains of all orientations side by side.", "While one sign of carrier conducts, the coefficient depends on how the relaxation time changes with energy, and not on its length. The second set of values has scattering in proportion to the density of states, which in doped crystals missed measurements by more, nearly always falling short, and sometimes had the wrong sign.", "Doping only moves the Fermi level in the static crystal's bands, which is crude at 10²¹ per cm³. Phonon drag and polarons are left out, and whether the crystal can be so doped or so heated isn't calculated.", "The remaining notes are on the crystal's structure and ground state.", "The gap in r²SCAN is typically 20 to 30% too narrow, by our tests."], "caution": "Some of these results are doubtful; see the notes after them.", "values": {"net_doping_per_cm3": [1e+18, 1e+19, 1e+20, 1e+21], "seebeck_coefficient_microvolt_per_K": {"300 K": [-288, -117, -35, null], "600 K": [-381, -194, -84, null], "900 K": [-450, -260, -135, null]}, "seebeck_coefficient_with_scattering_by_density_of_states_microvolt_per_K": {"300 K": [-239, -80, -1, null], "600 K": [-325, -142, -7, null], "900 K": [-377, -186, -28, null]}, "seebeck_coefficient_by_axis_microvolt_per_K": {"a": {"300 K": [-289, -118, -36, null], "600 K": [-382, -195, -86, null], "900 K": [-452, -263, -140, null]}, "c": {"300 K": [-288, -116, -33, null], "600 K": [-378, -192, -78, null], "900 K": [-444, -254, -126, null]}}, "conductivity_over_relaxation_time_1e18_per_ohm_m_s": {"300 K": [0.14, 1.3, 10, null], "600 K": [0.13, 1.2, 10, null], "900 K": [0.12, 1.1, 9.7, null]}, "conductivity_over_relaxation_time_by_axis_1e18_per_ohm_m_s": {"a": {"300 K": [0.13, 1.3, 10, null], "600 K": [0.12, 1.2, 10, null], "900 K": [0.12, 1.1, 9.7, null]}, "c": {"300 K": [0.14, 1.4, 11, null], "600 K": [0.13, 1.3, 10, null], "900 K": [0.12, 1.2, 9.6, null]}}, "fermi_level_above_the_conduction_band_bottom_eV": {"300 K": [-0.02, 0.08, 0.34, null], "600 K": [-0.1, 0.05, 0.31, null], "900 K": [-0.2, -0.01, 0.27, null]}, "conductivity_mass_in_electron_masses": {"300 K": [0.21, 0.22, 0.27, null], "600 K": [0.22, 0.23, 0.28, null], "900 K": [0.24, 0.25, 0.29, null]}, "seebeck_mass_in_electron_masses": {"300 K": [0.2, 0.2, 0.25, null], "600 K": [0.21, 0.21, 0.32, null], "900 K": [0.24, 0.25, 0.38, null]}, "highest_power_factor_over_relaxation_time_1e10_W_per_m_K2_s": {"300 K": 5.4, "600 K": 18, "900 K": 37}, "doping_at_that_power_factor_per_cm3": {"300 K": 3e+20, "600 K": 3e+20, "900 K": 4e+20}, "seebeck_coefficient_at_that_power_factor_microvolt_per_K": {"300 K": -45, "600 K": -81, "900 K": -110}, "with_a_coefficient_of_at_least_100_microvolt_per_K": {"highest_power_factor_over_relaxation_time_1e10_W_per_m_K2_s": {"300 K": 1.8, "600 K": 5.4}, "doping_at_that_power_factor_per_cm3": {"300 K": 8e+18, "600 K": 5e+19}, "seebeck_coefficient_at_that_power_factor_microvolt_per_K": {"300 K": -132, "600 K": -102}}, "gap_of_these_bands_eV": 2.17}, "structure": {"cell": {"a": 3.932, "c": 19.068}, "sites": [["Zn", "3a", 0, 0, 0], ["Al", "3a", 0, 0, 0.4972], ["As", "3a", 0, 0, 0.8733], ["S", "3a", 0, 0, 0.3762]], "relaxed_in": "r²SCAN", "starting_structure": "a calculated one from the Alexandria database"}, "ground_state": {"method": "r²SCAN", "program": "dft", "energy_above_hull_meV_per_atom": 3, "magnetic_order": "none"}, "notes_on_the_results": {"notes": ["The bands are r²SCAN's, corrected by a fit to HSE06's own levels at 58 k-points. Near the edges the fit misses a point that is left out of it by about 1 meV, on average.", "The bands have a gap of 2.17 eV, against a gap of 1.73 eV in r²SCAN with spin–orbit coupling.", "Within 0.3 eV of their bottom, the conduction bands have minima at Γ (one valley).", "A null Seebeck coefficient at one doping is where the Fermi level would lie over 0.5 eV beyond the gap, which wasn't calculated.", "The highest power factor is sought among the dopings of 10¹⁷ to 10²¹ per cm³ that give the coefficient the carriers' own sign, and leave the Fermi level within 0.5 eV of the gap. At 300, 600 and 900 K it is still rising at one of those limits. At 300 and 600 K its coefficient is under 100 μV/K in size, so the carriers' own conduction of heat would leave a poor thermoelectric."], "on_the_method": {"known_error": "In our only tests with gaps over 1 eV in r²SCAN, on three oxides and TiCoSb, whose gaps reach 2.2 eV, it fell short of all 14 measured coefficients, typically by a third."}}, "run_times": {"this_property": ["r²SCAN+SOC single point with band energies, 5 runs (4 atoms, 108 k-points): from 9 s (bands at 10 k-points) to 15 s (bands at 70 k-points) on 4 vCPUs (AMD EPYC), summing to 63 s.", "Gaussian-process model of a hybrid's correction to the bands, 3 runs: 1 to 2 s each on 4 vCPUs (AMD EPYC), summing to 5 s.", "HSE06+SOC single point with band energies, 2 runs (4 atoms, 64 k-points, light settings): 44 s (bands at 20 k-points) and 62 s (bands at 28 k-points) on 16 vCPUs (AMD EPYC).", "BoltzTraP2, band interpolation and Boltzmann transport (4 atoms, 10 bands, 154 irreducible k-points): 9 s on 4 vCPUs (AMD EPYC).", "BoltzTraP2, band interpolation and search for valleys (4 atoms, 10 bands, 154 irreducible k-points): 5 s on 4 vCPUs (AMD EPYC).", "Together these used 34 vCPU-minutes."]}}